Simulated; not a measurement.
{"formula": "CrVO4", "space_group": "Cmcm", "property": "surface energy and band edges", "of": {"face": "(1 1 2)", "termination": "half a plane of O, with half a plane of O at 1.05 Å and O at 1.16 Å beneath it as cut"}, "method": {"name": "r²SCAN+U (U = 1 eV on Cr and 1 eV on V) on a slab", "program": "dft", "known_error": "Magnets with a gap are untested, and on ten faces of other crystals ionisation energies were on average 0.8 eV too low in r²SCAN and 0.4 eV off in HSE06, and up to 1.7 and 1.1 too low. No slab in those tests had a U."}, "notes": ["The slab was started in the crystal's magnetic order, and no other was tried at the face.", "The band edges are the crystal's own, and leave out the face's states in the gap.", "The moments are sizes, for each element's outermost atoms, however deep those lie. Each is within a sphere whose radius is about 0.4 of its atom's shortest bond, so a change in that bond at the face changes the value by that alone.", "The cut isn't flat, but goes round some atoms.", "The cut breaks 10.9 Cr–O (1.96 to 2.00 Å) bonds per nm², for the two new faces together.", "With a U, the d or f electrons at a face may have several states, and no other was sought.", "The slab is bare and stoichiometric. A learned potential (PET-OMat) chose its cut and starting positions, from which r²SCAN+U relaxed it, with its middle held. A reconstruction may have been missed.", "The remaining notes are on the crystal's structure and ground state.", "In our tests on oxides, the gap in r²SCAN with a U missed measured ones by 0.5 eV on average, and was about as often too wide as too narrow.", "r²SCAN+U can choose the wrong magnetic order, or give one to a crystal that really has none."], "values": {"surface_energy_J_per_m2": 1.08, "ionisation_energy_eV": 7.97, "electron_affinity_eV": 5.53, "gap_at_face_eV": 0.79, "filled_surface_states_above_valence_top_eV": 0.92, "empty_surface_states_below_conduction_bottom_eV": 0.72, "tensile_surface_stress_averaged_over_directions_N_per_m": 0.2, "outer_atoms_move_out_from_slab_middle_A": {"O": 0.09}, "moment_within_spheres_of_topmost_atoms_μB": {"Cr": 2.27}, "their_moment_within_spheres_in_the_crystal_μB": {"Cr": 2.38}}, "structure": {"cell": {"a": 5.57, "b": 8.249, "c": 6.014}, "sites": [["Cr", "4a", 0, 0, 0], ["V", "4c", 0, 0.3561, 0.25], ["O", "8f", 0, 0.2362, 0.0297], ["O", "8g", 0.2349, 0.9787, 0.25]], "relaxed_in": "r²SCAN+U (U = 1 eV on Cr and 1 eV on V)", "starting_structure": "a measured one from the Crystallography Open Database", "slab": {"atoms": 84, "thickness_A": 17.6, "surface_cell": {"a": 4.98, "b": 11.09, "gamma": 96.5}}}, "ground_state": {"method": "r²SCAN+U", "program": "dft", "energy_above_hull_meV_per_atom": 0, "magnetic_order": "antiferromagnetic"}, "notes_on_the_results": {"notes": ["A calculation of the band edges in HSE06 failed.", "Another cut of this face gives 1.04 J/m²."]}, "run_times": {"this_property": ["The learned potential PET-OMat, first guess at the structure, which DFT may not use (12 atoms): 12 s on 4 vCPUs (Intel Xeon).", "The learned potential PET-OMat, screening and relaxations of candidate slabs, 3 runs (at most 96 atoms): from 2.6 min (1 face) to 7.5 min (13 faces) on 16 vCPUs, summing to 13 min.", "r²SCAN+U relaxation in a fixed cell, 8 runs (spin-polarised, cell with vacuum): from 44 s (48 atoms, 8 k-points, 6 steps) to 1.9 min (84 atoms, 10 k-points, 6 steps) on 16 vCPUs (AMD EPYC), summing to 11 min.", "r²SCAN+U single point, 14 runs (spin-polarised): from 13 s (24 atoms, 60 k-points) to 2.7 min (84 atoms, 18 k-points, cell with vacuum) on 16 vCPUs (AMD EPYC), summing to 12 min.", "r²SCAN+U single point, 2 runs (12 atoms, spin-polarised): 18 s (96 k-points) and 22 s (100 k-points) on 4 vCPUs (AMD EPYC).", "r²SCAN+U single point with band energies, 4 runs (spin-polarised, cell with vacuum): from 2.0 min (72 atoms, 15 k-points, bands at 22 k-points) to 3.2 min (60 atoms, 16 k-points, bands at 29 k-points) on 16 vCPUs (AMD EPYC), summing to 11 min.", "r²SCAN+U single point with band energies (12 atoms, 64 k-points, bands at 1 k-point, spin-polarised): 12 s on 4 vCPUs (AMD EPYC).", "HSE06 single point with band energies (12 atoms, 64 k-points, bands at 3 k-points, spin-polarised): 34 s on 16 vCPUs (AMD EPYC).", "HSE06 single point, 3 runs (6 k-points, spin-polarised, cell with vacuum): from 13 min (36 atoms) to 88 min (60 atoms) on 16 vCPUs (AMD EPYC), summing to 2.2 h.", "HSE06 single point, unfinished (60 atoms, 8 k-points, spin-polarised, cell with vacuum): 5.0 h on 16 vCPUs (AMD EPYC).", "Together these used 128 vCPU-hours.", "These runs were for 4 cuts of its faces together."]}}